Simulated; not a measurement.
{"formula": "Sr2NiPoO6", "space_group": "C2/m", "property": "altermagnetism and spin splitting", "method": {"name": "r²SCAN+U (U = 2.4 eV on Ni)", "program": "dft", "known_error": "Its classing of a given order agreed with a second analysis for all 137 antiferromagnets in our tests, so it is as sure as the calculated order and structure."}, "notes": ["The values leave out spin–orbit coupling.", "The remaining notes are on the crystal's structure and ground state.", "Nearly all the compounds of Po from which the hull is built are copies of like elements' compounds, so a missing competing phase is likelier than usual.", "In our tests on oxides of divalent Mn or Ni, the gap in r²SCAN with a U was mostly too narrow, by up to 1.8 eV.", "r²SCAN+U can choose the wrong magnetic order, or give one to a crystal that really has none."], "caution": "The crystal's structure or ground state is in some doubt; see the notes after the results.", "structure": {"cell": {"a": 9.896, "b": 5.69, "c": 5.775, "beta": 125.68}, "sites": [["Sr", "4i", 0.2513, 0, 0.7581], ["Ni", "2a", 0, 0, 0], ["Po", "2d", 0, 0.5, 0.5], ["O", "4i", 0.2513, 0, 0.3251], ["O", "8j", 0.0405, 0.2499, 0.788]], "relaxed_in": "r²SCAN+U (U = 2.4 eV on Ni)", "starting_structure": "a calculated one, made by putting other elements into a structure from the Materials Project or the Crystallography Open Database, with its cell estimated from like compounds, by learned potentials and a fit to DFT's volumes"}, "values": {"is_altermagnet": false, "largest_spin_moment_within_a_sphere_μB": 1.65}, "ground_state": {"method": "r²SCAN+U", "program": "dft", "energy_above_hull_meV_per_atom": 0, "magnetic_order": "antiferromagnetic"}, "notes_on_the_results": {"notes": ["In the calculated order, spins are opposed in all of the Ni–Ni pairs at 5.69 Å and in half at 5.71 Å. The real crystal's pattern can be another.", "It isn't an altermagnet, since a translation takes one spin's atoms to the other's, which makes the two spins' bands the same at every k-point. None of the orders that were searched is one.", "The remaining notes are on the crystal's structure and ground state.", "In its magnetic order, a distortion shifts atoms by up to 0.03 Å, which is averaged out in the structure that is given."]}}